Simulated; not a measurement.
{"formula": "Cu2AgZn2", "space_group": "P4/mbm", "property": "plasma frequency and Fermi velocity", "method": {"name": "r²SCAN", "program": "The DFT code and BoltzTraP2 26.3.1", "known_error": "In our tests on 28 metals, its plasma frequencies missed the measured ones by 13% in the median and were mostly too high, most of all in the magnets Fe and FeSn, at 1.7 and 2.6 times the measured."}, "notes": ["BoltzTraP2 interpolated the bands from 952 irreducible k-points. The sums over the Fermi surface are at 300 K, without spin–orbit coupling. The plasma frequency is Drude's, unscreened. All electrons are taken to have one mean free path λ, which isn't calculated. Correlations that make electrons heavier are left out."], "values": {"plasma_frequency_eV": 7.05, "rms_fermi_velocity_1e5_m_per_s": 10.2, "resistivity_times_mean_free_path_1e-16_ohm_m2": 10.9, "lowest_plasma_frequency_eV": 6.75, "highest_plasma_frequency_eV": 7.61, "resistivity_times_mean_free_path_along_best_axis_1e-16_ohm_m2": 8.66, "resistivity_times_mean_free_path_along_worst_axis_1e-16_ohm_m2": 12.5}, "structure": {"cell": {"a": 7.067, "c": 2.742}, "sites": [["Cu", "4g", 0.1255, 0.6255, 0], ["Ag", "2a", 0, 0, 0], ["Zn", "4h", 0.3294, 0.8294, 0.5]], "relaxed_in": "r²SCAN", "starting_structure": "a calculated one from the Alexandria database"}, "ground_state": {"method": "r²SCAN", "program": "dft", "energy_above_hull_meV_per_atom": 58, "magnetic_order": "none"}, "notes_on_the_results": {"notes": ["The plasma frequency is 6.75 eV in the ab plane and 7.61 along c, with a root mean square of 7.05. On their own k-mesh, these sums have 0.25 states per eV and atom at the Fermi level.", "The resistivity times λ is 12.5 × 10⁻¹⁶ Ω m² in the ab plane and 8.66 along c, with a harmonic mean of 10.9."]}, "run_times": {"this_property": ["r²SCAN single point with band energies (10 atoms, 350 k-points, bands at 72 k-points): 18 s on 4 vCPUs (AMD EPYC).", "r²SCAN single point with band energies, 6 runs (10 atoms, 350 k-points): from 9 s (bands at 378 k-points) to 22 s (bands at 952 k-points) on 16 vCPUs (AMD EPYC), summing to 90 s.", "BoltzTraP2, band interpolation and Boltzmann transport, 4 runs (10 atoms): from 13 s (5 bands, 72 irreducible k-points) to 16 s (6 bands, 952 irreducible k-points) on 4 vCPUs (AMD EPYC), summing to 57 s.", "Together these used 29 vCPU-minutes."]}}